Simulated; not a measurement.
{"formula": "BaTiSi3O9", "space_group": "P-6c2", "property": "the elastic constants, and the bulk, shear and Young's moduli", "method": {"name": "small strains, starting from the crystal as relaxed in optB86b-vdW", "program": "VASP 6.6.1", "run_in": "optB86b-vdW", "as_run": ["VASP strained the relaxed crystal, in optB86b-vdW."], "in_general": "The cell is strained slightly along each independent direction, its atoms are relaxed, and the elastic constants are read from the stresses, in the ground state's own method and magnetic order. The moduli are Hill's means for a dense polycrystal at 0 K. They say how a perfect crystal gives at first, and nothing of when it yields or breaks. Our DFT code, VASP or ABINIT gives the forces and stresses, and our own scripts fit the constants to them. Outside our DFT code they also relax the atoms, and they correct VASP's stress for its cutoff."}, "notes": ["VASP strained the relaxed crystal, in optB86b-vdW."], "values": {"bulk_modulus_in_GPa": 115, "shear_modulus_in_GPa": 57, "Young's_modulus_in_GPa": 147}, "structure": {"cell": {"a": 6.66, "c": 9.836}, "sites": [["Ba", "2a", 0, 0, 0], ["Ti", "2c", "1/3", "2/3", 0], ["Si", "6k", 0.4465, 0.0437, 0.25], ["O", "6k", 0.4097, 0.2725, 0.25], ["O", "12l", 0.0975, 0.4189, 0.1124]], "relaxed_in": "optB86b-vdW", "starting_structure": "a measured one from the Crystallography Open Database"}, "notes_on_the_results": {"notes": ["Elastic constants in GPa (atoms relaxed under strains of about 1%, x along a and y in the plane of a and b): C₁₁ = 185, C₁₂ = 66.6, C₁₃ = 81.6, C₃₃ = 211, C₄₄ = 54.5.", "A polycrystal, by Hill's mean: bulk modulus 115 GPa, shear modulus 57.0 GPa, Young's modulus 147 GPa, Poisson's ratio 0.29."]}, "run_times": {"this_calculation": ["The learned potential PET-OMat, finite-difference Hessian to precondition DFT's relaxation, 5 runs (28 atoms): 13 to 17 s each on 4 vCPUs (AMD EPYC), summing to 79 s.", "VASP, optB86b-vdW relaxation in a fixed cell for the elastic constants, 5 runs (28 atoms, 75 k-points): from 3.5 min to 8.4 min (both of those: 3 steps) on 32 vCPUs (AMD EPYC), summing to 27 min.", "Together these used 15 vCPU-hours."]}}